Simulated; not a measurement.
{"formula": "BaMn2O(PO4)2", "space_group": "C2", "property": "effective masses", "method": {"name": "r²SCAN+U without spin–orbit coupling or phonons, as the bare bands' conductivity masses, averaged over each edge's carriers at 300 K", "program": "The DFT code and BoltzTraP2 26.3.1"}, "notes": ["A carrier's mass is the harmonic mean over directions.", "The distance to the next band is the least at one k-point, among the states within 0.1 eV of the edge.", "A density-of-states mass is that of one band with both spins which would hold as many carriers.", "The moments are held in their order, which a real crystal may have lost at 300 K. Another order, even of nearly the same energy, can halve or double a heavy mass.", "Values are capped at 50 mₑ. A heavier mass is only rough, and the interpolation's noise can make it far too light.", "These masses can depend strongly on the U, and with the same U two codes differed by a quarter in one of our tests. Real carriers in such a crystal may hop as small polarons, which are left out.", "Coordinates of k are in the reciprocal axes of the conventional cell.", "The remaining notes are on the crystal's structure and ground state.", "In our tests on oxides, the gap in r²SCAN with a U missed measured ones by 0.5 eV on average, and was about as often too wide as too narrow.", "r²SCAN+U can choose the wrong magnetic order, or give one to a crystal that really has none."], "caution": "Some of these results are doubtful; see the notes after them.", "values": {"electron_mass_mₑ": 49, "electron_masses_by_direction_mₑ": {"at 35° from c": 44, "along b": "over 50", "at 35° from the normal to the bc plane": "over 50"}, "electron_density_of_states_mass_mₑ": 18, "effective_density_of_conduction_states_at_300_K_per_cm3": 1.8e+21, "conduction_bottom_at": "near k = (0.92, 0.31, −0.01)", "distance_to_the_next_conduction_band_of_its_spin_eV": 0.44, "distance_to_the_conduction_bottom_of_the_other_spin_eV": 1.66, "hole_mass_mₑ": 8.7, "hole_masses_by_direction_mₑ": {"along a": 3.7, "along b": 14, "normal to the ab plane": "over 50"}, "hole_density_of_states_mass_mₑ": 6.6, "effective_density_of_valence_states_at_300_K_per_cm3": 4.3e+20, "valence_top_at": "zone-boundary point k = (1, 0, −0.5)", "distance_to_the_next_valence_band_of_its_spin_eV": 0.28, "distance_to_the_valence_top_of_the_other_spin_eV": 0.87}, "structure": {"cell": {"a": 8.943, "b": 4.941, "c": 8.475, "beta": 94.86}, "sites": [["Ba", "2a", 0, 0, 0], ["Mn", "4c", 0.1455, 0.4988, 0.6188], ["P", "4c", 0.166, 0.482, 0.2549], ["O", "2b", 0, 0.6784, 0.5], ["O", "4c", 0.006, 0.4436, 0.7854], ["O", "4c", 0.2125, 0.3467, 0.4187], ["O", "4c", 0.2011, 0.7869, 0.2566], ["O", "4c", 0.2524, 0.8303, 0.8668]], "relaxed_in": "r²SCAN+U (U = 1.7 eV on Mn)", "starting_structure": "a calculated one from the Materials Project"}, "ground_state": {"method": "r²SCAN+U", "program": "dft", "energy_above_hull_meV_per_atom": 30, "magnetic_order": "ferromagnetic", "kind_of_order_is_decided_in_this_method": false}, "notes_on_the_results": {"notes": ["Electrons, whose edge lies at a point near k = (0.92, 0.31, −0.01): 43.9 mₑ at 35° from c, 52 along b and 54 at 35° from the normal to the bc plane, with a harmonic mean of 49.4. Their density-of-states mass, that of one band with both spins which would hold as many carriers as all their valleys do, is 17.5 mₑ. At the edge's own wavevector, the next band of its spin lies 0.64 eV higher. Among the states within 0.1 eV of the edge, that vertical distance falls to about 0.44 eV. The other spin's edge lies about 1.66 eV higher.", "Holes, whose edge lies at the zone-boundary point k = (1, 0, −0.5): 3.69 mₑ along a, 14.5 along b and 310 normal to the ab plane, with a harmonic mean of 8.74. Their density-of-states mass, that of one band with both spins which would hold as many carriers as all their valleys do, is 6.61 mₑ. At the edge's own wavevector, the next band of its spin lies 0.45 eV lower. Among the states within 0.1 eV of the edge, that vertical distance falls to about 0.28 eV. The other spin's edge lies about 0.87 eV lower.", "HSE06 puts the conduction bottom near k = (0.4, 0.4, 0.1), so the electrons' masses may differ from these.", "The gap of these bands, 1.77 eV, is well under HSE06's, 3.33, but HSE06 can overstate the gaps of such compounds, so either may be the nearer.", "The remaining notes are on the crystal's structure and ground state.", "The magnetic order is undecided, since the lowest states are too close to rank with confidence."], "on_the_method": {"known_error": "We have no test on magnets or on bands as narrow as its electrons' and holes', whose masses depend strongly on the functional and the U, and whose real carriers often hop as small polarons."}}, "run_times": {"this_property": ["r²SCAN+U single point with band energies, 5 runs (14 atoms, 256 k-points, spin-polarised): from 57 s (bands at 2 k-points) to 1.8 min (bands at 320 k-points) on 16 vCPUs (Intel Xeon), summing to 7.1 min.", "BoltzTraP2, band interpolation and Boltzmann transport (14 atoms, 4 bands, 211 irreducible k-points): 4 s on 4 vCPUs (AMD EPYC).", "Together these used 1.9 vCPU-hours."]}}